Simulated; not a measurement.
{"formula": "YCu4Zn", "space_group": "F-43m", "property": "relaxed structure and formation energy", "method": {"name": "r²SCAN", "program": "dft", "known_error": "On alloys and other crystals with few anions or none in our tests, it missed measured formation enthalpies by 0.05 eV per atom and volumes by 1.5% on average. Its competing phases and elements may have used one too. Put on one zero, their energies agreed within 0.13 meV per atom in nine of ten, but about one magnetic run in fifty ended in another state."}, "notes": ["A learned potential took the relaxation's first steps, and DFT finished it. No distortion of lower symmetry was looked for, except any that an order of spins or orbitals brings, so the crystal may be unstable against one.", "The hull is built from a list of measured and predicted phases of these elements, in the same method. Most of those were relaxed by a learned potential and then loosely by DFT, which in a few left the potential's cell as it was.", "In our tests the cohesive energies of 22 transition metals missed by 0.4 eV per atom on average, and a compound carries its elements' errors in proportion.", "The states at the Fermi level are averaged over about 0.1 eV.", "The formation energy is relative to hcp Y (ferromagnetic in r²SCAN, unlike the real metal; the moments lower that metal by about 40 meV per Y atom), fcc Cu and hcp Zn.", "Our list of phases has no other structure of this formula, so none was compared."], "structure": {"cell": {"a": 7.037}, "sites": [["Y", "4a", 0, 0, 0], ["Cu", "16e", 0.6237, 0.6237, 0.6237], ["Zn", "4c", 0.25, 0.25, 0.25]], "relaxed_in": "r²SCAN", "before_relaxation": {"source": "a calculated one from the Alexandria database", "space_group": "F-43m", "cell": {"a": 7.12}, "sites": [["Y", "4a", 0, 0, 0], ["Cu", "16e", 0.6238, 0.6238, 0.6238], ["Zn", "4c", 0.25, 0.25, 0.25]]}}, "values": {"formation_energy_eV_per_atom": -0.23, "energy_above_hull_meV_per_atom": 14, "cohesive_energy_eV_per_atom": 3.76, "band_gap_eV": 0.0, "states_at_fermi_level_per_eV_per_atom": 0.43, "unenhanced_sommerfeld_coefficient_mJ_per_K2_per_mol_of_atoms": 1.01, "density_g_per_cm3": 7.79, "volume_Å3_per_atom": 14.52, "magnetic_order": "none", "dimensions_of_bonding": 3, "is_polar": false, "nearest_neighbours_Å": {"Cu–Cu": 2.46, "Cu–Zn": 2.91, "Y–Cu": 2.92}, "neighbours": {"Y": "12 Cu at 2.92 Å and 4 Zn at 3.05 Å", "Cu": "6 Cu (3 at 2.46 and 3 at 2.51 Å), 3 Zn at 2.91 Å and 3 Y at 2.92 Å [icosahedron]", "Zn": "12 Cu at 2.91 Å and 4 Y at 3.05 Å"}, "lowest_mixture_of_other_formulas": [{"formula": "Y2Cu7Zn3", "space_group": "P2/m", "share_of_atoms": 0.667, "formation_energy_eV_per_atom": -0.27, "structure_is_by_analogy": true}, {"formula": "YCu5", "space_group": "P6/mmm", "share_of_atoms": 0.333, "formation_energy_eV_per_atom": -0.194, "structure_is_from": "the Materials Project"}], "energy_above_that_mixture_meV_per_atom": 14}, "notes_on_the_results": {"notes": ["The relaxed crystal is itself among the listed phases, one built by analogy with a form of YMgCu₄.", "No lower state came from starting with parallel spins."]}, "run_times": {"relaxation_and_ground_state": ["The learned potential PET-MAD, first guess at the structure, which DFT may not use (6 atoms): 20 s on 4 vCPUs (AMD EPYC).", "r²SCAN single point, 5 runs (6 atoms): from 6 s (5×5×5 k-mesh, spin-polarised) to 11 s (1,024 k-points) on 4 vCPUs (AMD EPYC), summing to 42 s.", "r²SCAN relaxation (6 atoms, 432 k-points, 6 steps): 9 s on 4 vCPUs (AMD EPYC).", "r²SCAN single point with band energies (6 atoms, 8×8×8 k-mesh, bands at 96 k-points): 11 s on 4 vCPUs (AMD EPYC).", "Together these used 5.5 vCPU-minutes."]}}